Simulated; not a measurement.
{"formula": "Zr2GeAsTe2", "space_group": "P-4m2", "property": "one free layer's structure and bands, and the energy to peel it off the crystal", "method": {"name": "r²SCAN+rVV10", "program": "dft", "known_error": "In our tests its exfoliation energies lay within the wide scatter of measurements for three crystals and 35% under the one measurement for a fourth, and of gapless layers only graphene has been compared, whose work function it put 0.3 eV too low."}, "notes": ["The layer's values leave out spin–orbit coupling.", "The shortest contact between the crystal's layers is Te–Te.", "The layer was relaxed with about 14 Å of vacuum between its images, keeping its symmetry, and wasn't tested for distortions or unstable vibrations. Its cell is converged to about 0.3% by its stress, with any steps made between relaxations in fixed cells.", "The space group and the ground state are the bulk crystal's, as are the sizes of the errors in the later notes, though their warnings about the method hold for the layer too."], "values": {"exfoliation_energy_meV_per_Å2": 25.6, "exfoliation_energy_meV_per_atom": 61, "layer_band_gap_eV": 0.0, "layer_states_at_fermi_level_per_eV_per_atom": 0.26, "layer_work_function_eV": 4.6, "layer_magnetic_order": "none", "layer_thickness_between_outermost_nuclei_Å": 6.91, "layer_strain_when_freed_percent": -0.3, "layer_spacing_in_the_crystal_Å": 9.93, "shortest_contact_between_layers_Å": 4.08}, "structure": {"free_layer": {"layer_group_in_its_standard_setting": "p-4m2", "cell": {"a": 3.773, "b": 3.773, "gamma": 90.0}, "columns": ["element", "x", "y", "height_Å"], "atoms": [["Zr", 0.5, 0.0, -2.09], ["Zr", 0.0, 0.5, 2.09], ["Ge", 0.0, 0.0, 0.0], ["As", 0.5, 0.5, 0.0], ["Te", 0.0, 0.5, -3.453], ["Te", 0.5, 0.0, 3.453]], "relaxed_in": "r²SCAN+rVV10"}, "bulk_crystal": {"cell": {"a": 3.783, "c": 9.93}, "sites": [["Zr", "2g", 0, 0.5, 0.2102], ["Ge", "1a", 0, 0, 0], ["As", "1b", 0.5, 0.5, 0], ["Te", "2g", 0, 0.5, 0.6549]], "relaxed_in": "r²SCAN+rVV10", "starting_structure": "a calculated one, made by putting other elements into a structure from the Materials Project or the Crystallography Open Database and relaxing it with the learned potential PET-OMat"}}, "ground_state": {"method": "r²SCAN+rVV10", "program": "dft", "energy_above_hull_meV_per_atom": 16, "magnetic_order": "none"}, "run_times": {"this_property": ["r²SCAN+rVV10 single point, 2 runs (6 atoms, 1,575 k-points): 10 to 25 s each on 16 vCPUs (AMD EPYC).", "r²SCAN+rVV10 single point, 4 runs (6 atoms, 225 k-points, cell with vacuum): from 17 s to 39 s (spin-polarised) on 4 vCPUs, summing to 1.8 min.", "r²SCAN+rVV10 relaxation in a fixed cell, 3 runs (6 atoms, 225 k-points, cell with vacuum, 5 steps): 10 to 15 s each on 16 vCPUs (AMD EPYC), summing to 37 s.", "r²SCAN+rVV10 single point with band energies (6 atoms, 225 k-points, bands at 96 k-points, cell with vacuum): 18 s on 16 vCPUs (AMD EPYC).", "Together these used 31 vCPU-minutes."]}}